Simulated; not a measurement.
{"formula": "AgAsO3", "space_group": "C2/m", "property": "Seebeck coefficient against doping and temperature", "of": {"carriers": "holes"}, "method": {"name": "Boltzmann equation at a constant relaxation time, on r²SCAN's bands with spin–orbit coupling", "program": "The DFT code and BoltzTraP2 26.3.1", "known_error": "In our tests on 18 doped crystals with gaps under 1 eV in r²SCAN, it missed 76 measured coefficients by 24 μV/K in the median, and nine in ten by under 100."}, "notes": ["BoltzTraP2 interpolated the bands from 274 k-points that symmetry leaves distinct, and misses further points near the edges by about 1 meV.", "Each mass is that of one parabolic band with as many holes and the same conductivity or Seebeck coefficient. Those are of the holes alone, and count the undoped crystal's own among them.", "While one sign of carrier conducts, the coefficient depends on how the relaxation time changes with energy, and not on its length. The second set of values has scattering in proportion to the density of states, which in doped crystals missed measurements by more, nearly always falling short, and sometimes had the wrong sign.", "The highest power factor is sought among the dopings of 10¹⁷ to 10²¹ per cm³ that give the coefficient the carriers' own sign, and leave the Fermi level within 0.5 eV of the gap.", "Doping only moves the Fermi level in the static crystal's bands, which is crude at 10²¹ per cm³. Phonon drag and polarons are left out, and whether the crystal can be so doped or so heated isn't calculated.", "The remaining notes are on the crystal's structure and ground state.", "r²SCAN puts Cu's and Ag's filled d levels too high, so such a compound's gap is typically 0.8 to 1.5 eV too narrow, and can close."], "caution": "Some of these results are doubtful; see the notes after them.", "values": {"net_doping_per_cm3": [1e+18, 1e+19, 1e+20, 1e+21], "seebeck_coefficient_microvolt_per_K": {"300 K": [630, 432, 237, 71], "600 K": [703, 509, 312, 128], "900 K": [-4, 530, 360, 171]}, "seebeck_coefficient_with_scattering_by_density_of_states_microvolt_per_K": {"300 K": [597, 399, 205, 42], "600 K": [559, 466, 270, 80], "900 K": [-504, 36, 302, 115]}, "seebeck_coefficient_by_axis_microvolt_per_K": {"best conducting": {"300 K": [628, 430, 235, 71], "600 K": [703, 506, 309, 125], "900 K": [284, 540, 354, 163]}, "second": {"300 K": [633, 435, 239, 72], "600 K": [704, 514, 317, 136], "900 K": [-223, 516, 376, 192]}, "third": {"300 K": [671, 473, 274, 76], "600 K": [704, 540, 342, 156], "900 K": [-459, 418, 407, 225]}}, "conductivity_over_relaxation_time_1e18_per_ohm_m_s": {"300 K": [0.022, 0.22, 2.2, 19], "600 K": [0.019, 0.19, 1.9, 16], "900 K": [0.044, 0.15, 1.5, 13]}, "conductivity_over_relaxation_time_by_axis_1e18_per_ohm_m_s": {"best conducting": {"300 K": [0.054, 0.54, 5.3, 45], "600 K": [0.046, 0.46, 4.5, 39], "900 K": [0.07, 0.36, 3.5, 31]}, "second": {"300 K": [0.0096, 0.096, 0.95, 8.5], "600 K": [0.0085, 0.085, 0.84, 7.4], "900 K": [0.034, 0.074, 0.7, 6.3]}, "third": {"300 K": [0.0019, 0.019, 0.2, 2.4], "600 K": [0.0022, 0.021, 0.22, 2.1], "900 K": [0.028, 0.024, 0.21, 2.0]}}, "undoped_seebeck_coefficient_microvolt_per_K": {"600 K": -442, "900 K": -326}, "undoped_seebeck_coefficient_with_scattering_by_density_of_states_microvolt_per_K": {"600 K": -695, "900 K": -463}, "undoped_seebeck_coefficient_by_axis_microvolt_per_K": {"best conducting": {"600 K": -140, "900 K": -138}, "second": {"600 K": -586, "900 K": -404}, "third": {"600 K": -717, "900 K": -493}}, "undoped_conductivity_over_relaxation_time_1e18_per_ohm_m_s": {"600 K": 0.0023, "900 K": 0.061}, "undoped_conductivity_over_relaxation_time_by_axis_1e18_per_ohm_m_s": {"best conducting": {"600 K": 0.0028, "900 K": 0.072}, "second": {"600 K": 0.0021, "900 K": 0.056}, "third": {"600 K": 0.002, "900 K": 0.055}}, "undoped_carriers_of_each_sign_per_cm3": {"600 K": 2.1e+16, "900 K": 6.1e+17}, "fermi_level_below_the_valence_band_top_eV": {"300 K": [-0.13, -0.07, -0.01, 0.11], "600 K": [-0.31, -0.19, -0.07, 0.09], "900 K": [-0.5, -0.34, -0.16, 0.04]}, "conductivity_mass_in_electron_masses": {"300 K": [1.3, 1.3, 1.3, 1.5], "600 K": [1.5, 1.5, 1.5, 1.7], "900 K": [1.9, 1.9, 1.9, 2.2]}, "seebeck_mass_in_electron_masses": {"300 K": [2.9, 2.9, 2.8, 2.4], "600 K": [2.6, 2.6, 2.6, 2.5], "900 K": [2.5, 2.5, 2.5, 2.5]}, "highest_power_factor_over_relaxation_time_1e10_W_per_m_K2_s": {"300 K": 14, "600 K": 28, "900 K": 38}, "doping_at_that_power_factor_per_cm3": {"300 K": 3e+20, "600 K": 6e+20, "900 K": 9e+20}, "seebeck_coefficient_at_that_power_factor_microvolt_per_K": {"300 K": 160, "600 K": 167, "900 K": 176}, "gap_of_these_bands_eV": 0.84}, "structure": {"cell": {"a": 4.998, "b": 8.443, "c": 6.243, "beta": 112.3}, "sites": [["Ag", "4i", 0.2101, 0, 0.4165], ["As", "4g", 0, 0.3299, 0], ["O", "4i", 0.3041, 0, 0.8196], ["O", "8j", 0.2218, 0.3085, 0.8219]], "relaxed_in": "r²SCAN", "starting_structure": "a calculated one from the Open Quantum Materials Database"}, "ground_state": {"method": "r²SCAN", "program": "dft", "energy_above_hull_meV_per_atom": 7, "magnetic_order": "none"}, "notes_on_the_results": {"notes": ["The undoped crystal's own electrons and holes change the coefficient by 10 μV/K or more up to 10¹⁹ per cm³ at 900 K, and the second set's often at heavier doping and lower temperature too. Those values, of which some even have their sign reversed, hang on the gap, and on giving electrons and holes the same relaxation time. r²SCAN usually makes a gap too narrow. HSE06 gives these bands a gap of 1.97 eV.", "The bands have a gap of 0.84 eV, against a gap of 0.87 eV without spin–orbit coupling.", "Within 0.3 eV of their top, the valence bands have maxima at Γ (one valley) and at the zone-boundary point k = (0, 1, 0) (one valley, 0.22 eV lower). Here k is in the reciprocal axes of the conventional cell. Valleys with a barrier of under 15 meV between them count as one.", "The undoped values hang on the gap, and the coefficient above all on the assumption that electrons and holes have the same relaxation time. At 600 K they hold only for a perfect crystal, since a real one's defects can outnumber so few carriers. At 300 K the gap is too wide for the sums to give them.", "The values without an axis are for grains of all orientations side by side. In so low a symmetry the axes are the conductivity's principal ones, which are found anew at each doping and temperature. It can conduct under 5% as well along the third as it does at best, so the coefficient there is of little use, and a few carriers of the other sign can set it.", "The remaining notes are on the crystal's structure and ground state.", "The crystal lies 7 meV per atom above another structure of this formula, one from the Materials Project in space group R-3."]}, "run_times": {"this_property": ["r²SCAN+SOC single point with band energies, 3 runs (10 atoms, 180 k-points): from 17 s (bands at 42 k-points) to 25 s (bands at 146 k-points) on 16 vCPUs (AMD EPYC), summing to 60 s.", "BoltzTraP2, band interpolation and Boltzmann transport (10 atoms, 6 bands, 274 irreducible k-points): 11 s on 4 vCPUs (AMD EPYC).", "BoltzTraP2, band interpolation and search for valleys (10 atoms, 6 bands, 274 irreducible k-points): 7 s on 4 vCPUs (AMD EPYC).", "Together these used 17 vCPU-minutes."]}}